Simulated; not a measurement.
{"formula": "HfPtCuAl", "space_group": "F-43m", "property": "plasma frequency and Fermi velocity", "method": {"name": "r²SCAN", "program": "The DFT code and BoltzTraP2 26.3.1", "known_error": "In our tests on 28 metals, its plasma frequencies missed the measured ones by 13% in the median and were mostly too high, most of all in the magnets Fe and FeSn, at 1.7 and 2.6 times the measured."}, "notes": ["BoltzTraP2 interpolated the bands from 120 irreducible k-points. The sums over the Fermi surface are at 300 K, without spin–orbit coupling. The plasma frequency is Drude's, unscreened. All electrons are taken to have one mean free path λ, which isn't calculated. Correlations that make electrons heavier are left out."], "values": {"plasma_frequency_eV": 3.29, "rms_fermi_velocity_1e5_m_per_s": 4.42, "resistivity_times_mean_free_path_1e-16_ohm_m2": 20.8}, "structure": {"cell": {"a": 6.298}, "sites": [["Hf", "4a", 0, 0, 0], ["Pt", "4c", 0.25, 0.25, 0.25], ["Cu", "4d", 0.75, 0.75, 0.75], ["Al", "4b", 0.5, 0.5, 0.5]], "relaxed_in": "r²SCAN", "starting_structure": "a calculated one from the Open Quantum Materials Database"}, "ground_state": {"method": "r²SCAN", "program": "dft", "energy_above_hull_meV_per_atom": 47, "magnetic_order": "none"}, "notes_on_the_results": {"notes": ["On their own k-mesh, these sums have 0.33 states per eV and atom at the Fermi level."]}, "run_times": {"this_property": ["r²SCAN single point with band energies, 3 runs (4 atoms, 9×9×9 k-mesh): from 7 s (bands at 56 k-points) to 19 s (bands at 320 k-points) on 4 vCPUs (AMD EPYC), summing to 34 s.", "BoltzTraP2, band interpolation and Boltzmann transport, 2 runs (4 atoms, 3 bands): 9 s (56 irreducible k-points) and 9 s (120 irreducible k-points) on 4 vCPUs (AMD EPYC).", "Together these used 3.5 vCPU-minutes."]}}